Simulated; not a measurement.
{"formula": "In2O3", "space_group": "Ia-3", "property": "self-trapping of a carrier as a small polaron", "of": {"carrier": "electron"}, "method": {"name": "r²SCAN supercell at one k-point, searched from several distortions in PBEsol, with the carrier's self-interaction avoided by taking its energy from an orbital of the distorted, neutral cell and its forces from a run with a twentieth of it", "program": "VASP 6.6.1, with our DFT code for the permittivities", "known_error": "In 34 cases in oxides and halides, of which only three were free holes, it agreed with measurement on whether a carrier traps itself."}, "notes": ["A starting distortion around a single atom was calculated for In, and for no other element.", "The remaining notes are on the crystal's structure and ground state.", "The gap of an oxide of Zn, Cd, In or tetravalent Sn in r²SCAN is often half the real one."], "structure": {"cell": {"a": 10.158}, "sites": [["In", "8a", 0, 0, 0], ["In", "24d", 0.2839, 0, 0.25], ["O", "48e", 0.0954, 0.1402, 0.6321]], "relaxed_in": "r²SCAN", "starting_structure": "a measured one from the Crystallography Open Database"}, "values": {"trapping_energy_eV": 0.0}, "ground_state": {"method": "r²SCAN", "program": "our DFT code", "energy_above_hull_meV_per_atom": 0, "magnetic_order": "none"}, "notes_on_the_results": {"notes": ["The supercell has 80 atoms, and its images lie 10.2 Å apart. In that cell, at one mean-value k-point, away from Γ, VASP relaxed three starting distortions with PBEsol, in which none bound the electron, and then the likeliest of them with r²SCAN. In r²SCAN, at that k-point, the undistorted cell's lowest empty orbital is 52% on In and 48% on O, counting only what lies within spheres about the atoms, which would miss much of it if it is s-like.", "No self-trapped electron was found. From the likeliest starting structure it spread too far to count as localised in both functionals, even when the forces that it exerts on the atoms were artificially increased. So the trapping energy is given as 0. A large polaron, wider than the cell, isn't ruled out."]}, "run_times": {"this_property": ["Our DFT code, r²SCAN single point (40 atoms, 3×3×3 k-mesh): 7 s on 4 vCPUs (AMD EPYC).", "Our DFT code, r²SCAN DFPT Γ-point phonons, permittivity and Born charges with their ground state (40 atoms, 3×3×3 k-mesh, 3×3×3 k-mesh for the density and further k-points of its own for the field's response): 2.6 min on 16 vCPUs (AMD EPYC).", "pydefect, finite-size charge corrections: 3 s on 4 vCPUs (Intel Xeon)."]}}